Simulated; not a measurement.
{"formula": "Sr2Cu2Si", "space_group": "C2/c", "property": "relaxed structure and formation energy", "method": {"name": "r²SCAN", "program": "dft", "known_error": "On alloys and other crystals with few anions or none in our tests, it missed measured formation enthalpies by 0.05 eV per atom and volumes by 1.5% on average. Its competing phases and elements may have used any of our builds. Put on one zero, their energies agreed within 0.13 meV per atom in nine of ten, but about one magnetic run in fifty ended in another state."}, "notes": ["A learned potential took the relaxation's first steps, and DFT finished it. No distortion of lower symmetry was looked for, except any that an order of spins or orbitals brings, so the crystal may be unstable against one.", "The hull is built from a list of measured and predicted phases of these elements, in the same method. Most of those were relaxed by a learned potential and then loosely by DFT, which in a few left the potential's cell as it was.", "In our tests the cohesive energies of 22 transition metals missed by 0.4 eV per atom on average, and a compound carries its elements' errors in proportion.", "The states at the Fermi level are averaged over about 0.1 eV.", "The formation energy is relative to fcc Sr (ferromagnetic in r²SCAN, unlike the real metal; the moments lower that metal by about 8 meV per Sr atom), fcc Cu and diamond Si.", "Our list of phases has no other structure of this formula, so none was compared."], "structure": {"cell": {"a": 9.945, "b": 5.857, "c": 7.996, "beta": 102.18}, "sites": [["Sr", "8f", 0.1562, 0.1127, 0.1581], ["Cu", "8f", 0.1101, 0.3915, 0.5007], ["Si", "4e", 0, 0.623, 0.25]], "relaxed_in": "r²SCAN", "before_relaxation": {"source": "a calculated one from the Alexandria database", "space_group": "C2/c", "cell": {"a": 9.997, "b": 5.903, "c": 8.024, "beta": 102.23}, "sites": [["Sr", "8f", 0.1558, 0.1128, 0.1578], ["Cu", "8f", 0.1122, 0.3885, 0.4997], ["Si", "4e", 0, 0.6223, 0.25]]}}, "values": {"formation_energy_eV_per_atom": -0.218, "energy_above_hull_meV_per_atom": 73, "cohesive_energy_eV_per_atom": 3.43, "band_gap_eV": 0.0, "states_at_fermi_level_per_eV_per_atom": 0.22, "unenhanced_sommerfeld_coefficient_mJ_per_K2_per_mol_of_atoms": 0.52, "density_g_per_cm3": 4.82, "volume_Å3_per_atom": 22.76, "magnetic_order": "none", "dimensions_of_bonding": 3, "is_polar": false, "nearest_neighbours_Å": {"Cu–Si": 2.47, "Sr–Cu": 3.14}, "neighbours": {"Sr": "6 Cu at 3.14 to 3.30 Å, 4 Si at 3.34 to 3.65 Å and 5 Sr at 3.61 to 3.81 Å", "Cu": "2 Si at 2.47 and 2.48 Å, 1 Cu at 2.53 Å and 6 Sr at 3.14 to 3.30 Å [1 more Cu at 3.24 Å]", "Si": "4 Cu (2 at 2.47 and 2 at 2.48 Å) and 8 Sr at 3.34 to 3.65 Å [icosahedron]"}, "lowest_mixture_of_other_formulas": [{"formula": "SrCu3", "space_group": "R-3m", "share_of_atoms": 0.356, "formation_energy_eV_per_atom": -0.062, "structure_is_from": "OQMD"}, {"formula": "Sr2Si", "space_group": "Pnma", "share_of_atoms": 0.333, "formation_energy_eV_per_atom": -0.463, "structure_is_from": "the Materials Project"}, {"formula": "Sr2Cu3Si2", "space_group": "R-3m", "share_of_atoms": 0.311, "formation_energy_eV_per_atom": -0.369, "structure_is_from": "our own calculations"}], "energy_above_that_mixture_meV_per_atom": 73}, "notes_on_the_results": {"notes": ["No lower state came from starting with parallel spins.", "It has no gap, as the valence and conduction bands overlap, by at least 0.50 eV."]}, "run_times": {"relaxation_and_ground_state": ["The learned potential PET-MAD, first guess at the structure, which DFT may not use (10 atoms): 13 s on 4 vCPUs (Intel Xeon).", "r²SCAN single point, 2 runs (10 atoms): 16 s (48 k-points, spin-polarised) and 16 s (144 k-points, light settings) on 4 vCPUs (AMD EPYC).", "r²SCAN single point, 3 runs (10 atoms): from 9 s (144 k-points, spin-polarised, light settings) to 14 s (405 k-points) on 16 vCPUs (AMD EPYC), summing to 35 s.", "r²SCAN relaxation (10 atoms, 192 k-points, 5 steps): 13 s on 16 vCPUs (AMD EPYC).", "r²SCAN single point with band energies, 3 runs (10 atoms, 196 k-points): from 9 s (bands at 30 k-points) to 13 s (bands at 297 k-points) on 16 vCPUs (AMD EPYC), summing to 33 s.", "Together these used 25 vCPU-minutes."]}}